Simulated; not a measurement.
{"formula": "TlV3S5", "space_group": "C2/m", "property": "relaxed structure and formation energy", "method": {"name": "r²SCAN", "program": "our DFT code", "known_error": "On magnetic metals in our tests, it missed measured formation enthalpies by 0.08 eV per atom and volumes by 2% on average. Its competing phases and elements may have used any of our builds. Put on one zero, their energies agreed within 0.13 meV per atom in nine of ten, but about one magnetic run in fifty ended in another state."}, "notes": ["A learned potential took the relaxation's first steps, and DFT finished it. No distortion of lower symmetry was looked for, except any that an order of spins or orbitals brings, so the crystal may be unstable against one.", "The values with spin–orbit coupling rest on a further run, with no atom moved and the spins started along c. All the others leave it out. In our tests on six compounds, our DFT code and VASP differed by 0.01 eV per atom on average in the coupling's effect on the formation energy.", "The hull is built from a list of measured and predicted phases of these elements, in the same method. Most of those were relaxed by a learned potential and then loosely by DFT, which in a few left the potential's cell as it was.", "In our tests the cohesive energies of 22 transition metals missed by 0.4 eV per atom on average, and a compound carries its elements' errors in proportion.", "Without spin–orbit coupling, which lowers free atoms of Tl, Pb, Bi and Po, the cohesive energy is too high.", "A label such as V1 counts that element's sites, in the structure's order.", "The formation energy is relative to hcp Tl, bcc V and orthorhombic S₈.", "Our list of phases has no other structure of this formula, so none was compared.", "r²SCAN can give a metal moments that are too large, or that the real one lacks, and can choose the wrong order.", "r²SCAN's large moments on V made several metals' volumes over 5% too large in our tests."], "caution": "Some of these results are doubtful; see the notes after them.", "structure": {"cell": {"a": 19.419, "b": 3.516, "c": 12.019, "beta": 122.69}, "sites": [["Tl", "4i", 0.2309, 0, 0.327], ["V", "2a", 0, 0, 0], ["V", "2c", 0, 0, 0.5], ["V", "4i", 0.3257, 0, 0.0967], ["V", "4i", 0.4887, 0, 0.7171], ["S", "4i", 0.0804, 0, 0.8928], ["S", "4i", 0.0935, 0, 0.4231], ["S", "4i", 0.2463, 0, 0.8706], ["S", "4i", 0.4171, 0, 0.3473], ["S", "4i", 0.4213, 0, 0.8385]], "relaxed_in": "r²SCAN", "before_relaxation": {"source": "a guess, made by putting other elements into another crystal's structure, and relaxing or resizing it with learned potentials", "space_group": "C2/m", "cell": {"a": 19.696, "b": 3.429, "c": 12.132, "beta": 121.79}, "sites": [["Tl", "4i", 0.2363, 0, 0.3159], ["V", "2a", 0, 0, 0], ["V", "2c", 0, 0, 0.5], ["V", "4i", 0.3377, 0, 0.1157], ["V", "4i", 0.486, 0, 0.7136], ["S", "4i", 0.0743, 0, 0.8879], ["S", "4i", 0.0957, 0, 0.4263], ["S", "4i", 0.2477, 0, 0.8815], ["S", "4i", 0.419, 0, 0.3499], ["S", "4i", 0.4218, 0, 0.8423]]}}, "values": {"formation_energy_eV_per_atom": -1.113, "energy_above_hull_meV_per_atom": 10, "cohesive_energy_eV_per_atom": 4.54, "band_gap_eV": 0.0, "states_at_fermi_level_per_eV_per_atom": 0.16, "unenhanced_sommerfeld_coefficient_mJ_per_K2_per_mol_of_atoms": 0.37, "density_g_per_cm3": 4.98, "volume_Å3_per_atom": 19.19, "magnetic_order": "ferrimagnetic", "kind_of_order_is_decided_in_this_method": false, "net_moment_μB_per_formula_unit": 2.0, "formation_energy_with_spin_orbit_eV_per_atom": -1.096, "band_gap_with_spin_orbit_eV": 0.0, "states_at_fermi_level_with_spin_orbit_per_eV_per_atom": 0.16, "dimensions_of_bonding": 3, "is_polar": false, "nearest_neighbours_Å": {"V–S": 2.29, "Tl–S": 3.07}, "neighbours": {"Tl": "8 S at 3.07 to 3.56 Å and 2 Tl at 3.52 Å", "V1": "6 S (4 at 2.45 and 2 at 2.51 Å) [VS₆ octahedron, angles 84 to 96°]", "V2": "6 S (4 at 2.42 and 2 at 2.44 Å) [VS₆ octahedron, angles 87 to 93°]", "V3": "6 S at 2.29 to 2.54 Å and 3 V (1 at 3.05 and 2 at 3.12 Å) [VS₆ octahedron, uneven bonds, angles 84 to 97°]", "V4": "6 S at 2.34 to 2.58 Å and 1 V at 3.05 Å [VS₆ octahedron, uneven bonds, angles 82 to 96°]", "S1": "5 V (2 at 2.49, 1 at 2.51 and 2 at 2.58 Å)", "S2": "3 V (2 at 2.36 and 1 at 2.44 Å) and 3 Tl (1 at 3.43 and 2 at 3.56 Å)", "S3": "3 V (1 at 2.29 and 2 at 2.41 Å) and 2 Tl at 3.17 Å", "S4": "4 V (1 at 2.34, 2 at 2.42 and 1 at 2.54 Å) and 1 Tl at 3.49 Å", "S5": "3 V (1 at 2.43 and 2 at 2.45 Å) and 2 Tl at 3.07 Å"}, "lowest_mixture_of_other_formulas": [{"formula": "V3S4", "space_group": "C2/m", "share_of_atoms": 0.583, "formation_energy_eV_per_atom": -1.304, "structure_is_from": "the Materials Project"}, {"formula": "Tl3VS4", "space_group": "I-43m", "share_of_atoms": 0.296, "formation_energy_eV_per_atom": -0.739, "structure_is_from": "the Materials Project"}, {"formula": "V5S8", "space_group": "C2/m", "share_of_atoms": 0.12, "formation_energy_eV_per_atom": -1.2, "structure_is_from": "the Materials Project"}], "energy_above_that_mixture_meV_per_atom": 10}, "notes_on_the_results": {"notes": ["The states at the Fermi level are averaged over about 0.1 eV. Its bands overlap so little that this average may be what gives it most of them, so they and the Sommerfeld coefficient are only rough.", "Through its 8 S, Tl shares faces with 2 Tl and 1 V, edges with 2 Tl and 6 V, and corners with 10 V. Through its 6 S, each V shares faces with 0 to 1 Tl and 0 to 1 V, edges with 0 to 4 Tl and 4 to 6 V, and corners with 2 to 4 Tl and 2 to 6 V (V–S–V 128 to 133°).", "Without a learned potential's first steps, DFT ends in a similar structure, which isn't clearly lower.", "The magnetic order is undecided, since the lowest states are too close to rank with confidence.", "It has no gap, as the valence and conduction bands overlap, by at least 0.11 eV.", "With spin–orbit coupling it has no gap, as the valence and conduction bands, of both spins together, overlap by at least 0.10 eV. Without it there is none, as they overlap by at least 0.11 eV. The two overlaps come from different k-points, so a change in them needn't all be the coupling's.", "Its bands, in r²SCAN, touch or overlap only slightly, and that functional can close a real gap."]}, "run_times": {"relaxation_and_ground_state": ["The learned potential PET-OMat, first guess at the structure, which DFT may not use (18 atoms): 7 s on 4 vCPUs (Intel Xeon).", "Our DFT code, r²SCAN single point, 2 runs (18 atoms, 40 k-points, spin-polarised): 39 to 44 s each on 4 vCPUs (Intel Xeon).", "Our DFT code, r²SCAN single point, 71 runs (light settings): from 7 s (18 atoms, 120 k-points) to 80 s (72 atoms, 36 k-points, spin-polarised) on 16 vCPUs, summing to 35 min.", "Our DFT code, r²SCAN relaxation, 42 runs (spin-polarised): from 31 s (18 atoms, 48 k-points, 5 steps) to 29 min (72 atoms, 36 k-points, 11 steps) on 16 vCPUs (Intel Xeon), summing to 1.9 h.", "Our DFT code, r²SCAN single point with band energies, 4 runs (18 atoms, 320 k-points, spin-polarised): from 49 s (bands at 17 k-points) to 60 s (bands at 39 k-points) on 16 vCPUs (Intel Xeon), summing to 3.7 min.", "Our DFT code, r²SCAN single point with density of states (18 atoms, 81 k-points, 648-point k-mesh for the density of states, spin-polarised): 97 s on 16 vCPUs (Intel Xeon).", "Our DFT code, r²SCAN+SOC single point with density of states (18 atoms, 81 k-points, 648-point k-mesh for the density of states): 10 min on 16 vCPUs (Intel Xeon).", "Our DFT code, r²SCAN+SOC single point with band energies (18 atoms, 81 k-points, bands at 17 k-points): 66 s on 16 vCPUs (Intel Xeon).", "Together these used 44 vCPU-hours."]}}